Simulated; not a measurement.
{"formula": "Pd8Sb", "space_group": "I4/mmm", "property": "electric field gradients and quadrupole couplings", "method": {"name": "r²SCAN", "program": "our DFT code", "known_error": "In our tests on 74 crystals, 83 quadrupole couplings of various elements lay typically 10% from the measured ones, and within 25% four times in five, though small ones can be far off."}, "notes": ["The gradients are for atoms at rest. Vzz is the tensor's principal value of largest size. A coupling is the size of eQVzz/h, for the isotope's tabulated quadrupole moment Q (Stone, IAEA, INDC(NDS)-0833, 2021). A site's number counts its element's sites in the structure's order.", "Spin–orbit coupling is left out, which can move the gradients at and beside Sb. In our tests it moved some heavy elements' by next to nothing, and Bi's in Bi₂Se₃ by over half."], "caution": "Some of these results are doubtful; see the notes after them.", "structure": {"cell": {"a": 8.316, "c": 4.012}, "sites": [["Pd", "8h", 0.333, 0.333, 0], ["Pd", "8i", 0.3338, 0, 0], ["Sb", "2a", 0, 0, 0]], "relaxed_in": "r²SCAN", "starting_structure": "a calculated one from the Alexandria database"}, "values": {"sites": {"Pd1": {"Vzz_1e21_V_per_m2": -3.71, "asymmetry": 0.09, "isotope": "105Pd", "quadrupole_coupling_size_MHz": 59.3, "highest_NQR_line_MHz": 17.8}, "Pd2": {"Vzz_1e21_V_per_m2": 3.36, "asymmetry": 0.19, "isotope": "105Pd", "quadrupole_coupling_size_MHz": 53.6, "highest_NQR_line_MHz": 16.0}, "Sb": {"Vzz_1e21_V_per_m2": 2.36, "asymmetry": 0.0, "Vzz_axis": "along c", "isotope": "121Sb", "quadrupole_coupling_size_MHz": 31.0, "highest_NQR_line_MHz": 9.29}}}, "ground_state": {"method": "r²SCAN", "program": "our DFT code", "energy_above_hull_meV_per_atom": 1, "magnetic_order": "none"}, "notes_on_the_results": {"notes": ["By Löwdin's projections, Sb's p orbital along the axis of Vzz holds 1.01 electrons, and the two across it 1.03 each on average. These counts move charge from anions to cations, so they compare only between sites with like neighbours, and to about 0.03 electron. In our tests an imbalance of under 0.2 electron followed the gradient poorly.", "The gradient at Pd1 and Pd2 is what is left of large parts that cancel. In our repeats of gradients over 0.3 × 10²¹ V/m² that passed our other checks, our DFT code's and VASP's sizes differed by over a quarter at 3 of 36 sites of Pd and 12 of 55 of Pt.", "At Pd1 and Pd2, a coarser mesh of k-points may change the gradient by up to a quarter, or by 0.04 × 10²¹ V/m² where it is small."]}, "run_times": {"this_property": ["Our DFT code, r²SCAN single point with electric field gradients (9 atoms, 2,880 k-points): 18 s on 16 vCPUs (AMD EPYC).", "Our DFT code, r²SCAN single point with electric field gradients (9 atoms, 1,440 k-points): 35 s on 4 vCPUs (AMD EPYC).", "Our DFT code, r²SCAN single point (9 atoms, 648 k-points): 31 s on 4 vCPUs (AMD EPYC).", "Together these used 9.2 vCPU-minutes."]}}